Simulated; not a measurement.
{"formula": "Ra2LaRuO6", "space_group": "Fm-3m", "property": "relaxed structure and formation energy", "method": {"name": "r²SCAN", "program": "dft", "known_error": "On oxides and halides in our tests, it missed measured formation enthalpies by 0.07 eV per atom and volumes by 1% on average."}, "notes": ["A learned potential took the relaxation's first steps, and DFT finished it. No distortion of lower symmetry was looked for, except any that an order of spins or orbitals brings, so the crystal may be unstable against one.", "The values with spin–orbit coupling rest on a further run, with no atom moved and the spins started along c. All the others leave it out.", "The hull is built from a list of measured and predicted phases of these elements, in the same method. Most of those were relaxed by a learned potential and then loosely by DFT, which in a few left the potential's cell as it was.", "In our tests the cohesive energies of 22 transition metals missed by 0.4 eV per atom on average, and a compound carries its elements' errors in proportion.", "The formation energy is relative to bcc Ra, double hcp La, hcp Ru and O₂ molecules.", "Nearly all the compounds of Ra from which the hull is built are copies of like elements' compounds, so a missing competing phase is likelier than usual.", "Radium has no stable isotope, so this crystal is radioactive.", "Its gap is called direct or indirect in the zone of the magnetic cell, which is twice as large as the crystal's primitive cell and folds its bands.", "The magnetic orders were compared without spin–orbit coupling, which is strong on Ru, and can change which is lowest.", "r²SCAN can choose the wrong magnetic order, or give one to a crystal that really has none."], "caution": "Some of these results are doubtful; see the notes after them.", "structure": {"cell": {"a": 8.648}, "sites": [["Ra", "8c", 0.25, 0.25, 0.25], ["La", "4a", 0, 0, 0], ["Ru", "4b", 0.5, 0.5, 0.5], ["O", "24e", 0.273, 0, 0]], "relaxed_in": "r²SCAN", "before_relaxation": {"source": "a guess, made by putting other elements into another crystal's structure, with its cell estimated from like compounds, by learned potentials and a fit to DFT's volumes", "space_group": "C2/m", "cell": {"a": 10.568, "b": 6.09, "c": 6.146, "beta": 125.15}, "sites": [["Ra", "4i", 0.2488, 0, 0.7473], ["La", "2a", 0, 0, 0], ["Ru", "2d", 0, 0.5, 0.5], ["O", "4i", 0.2723, 0, 0.2414], ["O", "8j", 0.0167, 0.271, 0.2898]]}}, "values": {"formation_energy_eV_per_atom": -2.607, "energy_above_hull_meV_per_atom": 0, "cohesive_energy_eV_per_atom": 5.63, "band_gap_eV": 1.1, "gap_is_direct": false, "least_direct_gap_eV": 1.24, "density_g_per_cm3": 8.09, "volume_Å3_per_atom": 16.17, "magnetic_order": "antiferromagnetic", "kind_of_order_is_decided_in_this_method": true, "net_moment_μB_per_formula_unit": 0.0, "formation_energy_with_spin_orbit_eV_per_atom": -2.606, "band_gap_with_spin_orbit_eV": 1.1, "dimensions_of_bonding": 3, "is_polar": false, "nearest_neighbours_Å": {"Ru–O": 1.96, "La–O": 2.36, "Ra–O": 3.06}, "neighbours": {"Ra": "12 O at 3.06 Å [RaO₁₂ cuboctahedron]", "La": "6 O at 2.36 Å [LaO₆ octahedron]", "Ru": "6 O at 1.96 Å [RuO₆ octahedron]", "O": "1 Ru at 1.96 Å, 1 La at 2.36 Å and 4 Ra at 3.06 Å"}, "shortest_distances_of_other_pairs_Å": {"Ra–La": 3.74, "Ra–Ru": 3.74}, "lowest_mixture_of_other_formulas": [{"formula": "Ra3LaRu2O9", "space_group": "P6_3/mmc", "share_of_atoms": 0.375, "formation_energy_eV_per_atom": -2.408, "structure_is_by_analogy": true}, {"formula": "Ra5Ru2O9(O2)", "space_group": "C2/c", "share_of_atoms": 0.225, "formation_energy_eV_per_atom": -2.17, "structure_is_by_analogy": true}, {"formula": "Ra5Ru2O10", "space_group": "P6_3/mmc", "share_of_atoms": 0.212, "formation_energy_eV_per_atom": -2.238, "structure_is_by_analogy": true}, {"formula": "La2O3", "space_group": "P-3m1", "share_of_atoms": 0.188, "formation_energy_eV_per_atom": -3.683, "structure_is_from": "the Materials Project"}], "energy_above_that_mixture_meV_per_atom": -50}, "notes_on_the_results": {"notes": ["The crystal's relaxation began in space group C2/m with 10 atoms in the primitive cell, and ended within 0.03 Å of the higher symmetry of space group Fm-3m.", "Through its 12 O, Ra shares faces with 6 Ra, 4 La and 4 Ru, and corners with 12 Ra. Through its 6 O, La shares faces with 8 Ra, and corners with 6 Ru. Through its 6 O, Ru shares faces with 8 Ra, and corners with 6 La.", "No other structure of this formula was found to lie lower.", "Without a U, the gap in r²SCAN of a compound with moments on an open d shell can be several times too narrow."]}, "run_times": {"relaxation_and_ground_state": ["The learned potential PET-MAD, first guess at the structure, which DFT may not use (10 atoms): 10 s on 4 vCPUs (Intel Xeon).", "r²SCAN single point, 8 runs: from 12 s (10 atoms, 48 k-points, light settings) to 35 s (20 atoms, 24 k-points, spin-polarised, light settings) on 4 vCPUs, summing to 3.5 min.", "r²SCAN relaxation, 5 runs (spin-polarised): from 9 s (10 atoms, 60 k-points, 2 steps) to 1.8 min (20 atoms, 36 k-points, 10 steps) on 16 vCPUs, summing to 4.5 min.", "r²SCAN single point with band energies, 3 runs (20 atoms, spin-polarised): from 22 s (24 k-points, bands at 14 k-points) to 66 s (108 k-points, bands at 85 k-points) on 16 vCPUs (Intel Xeon), summing to 2.4 min.", "r²SCAN+SOC single point with band energies (20 atoms, 24 k-points, bands at 14 k-points): 3.9 min on 16 vCPUs (Intel Xeon).", "Together these used 3.1 vCPU-hours."]}}